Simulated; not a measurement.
{"formula": "EuAl2Br8", "space_group": "P2/c", "property": "refractive index and optical absorption", "method": {"name": "r²SCAN+rVV10 by independent particles, moved to HSE06's gap, without excitons, local fields, phonons or spin–orbit coupling", "program": "dft", "known_error": "We have no test on magnets, and in our tests on 54 other crystals with direct gaps over 1.2 eV, it missed the refractive index measured below the gap by 3% on average."}, "notes": ["The onsets share the error of HSE06's gap. In our tests on three rock-salt chalcogenides of divalent europium, HSE06's gap was 1 to 1.5 eV narrower than the measured one, and we have no test on its other compounds.", "The remaining notes are on the crystal's structure and ground state.", "r²SCAN can make the volume of a compound of divalent Eu 5% too small.", "r²SCAN puts europium's filled 4f states too high, so the real gap may be much wider than r²SCAN's.", "r²SCAN+rVV10 can choose the wrong magnetic order, or give one to a crystal that really has none."], "caution": "Some of these results are doubtful; see the notes after them.", "values": {"refractive_index_at_long_wavelengths": 1.73, "electronic_permittivity": 2.98, "refractive_index_at_589_nm": 1.75, "refractive_index_at_589_nm_by_polarisation": {"at 3° from a": 1.74, "nearly perpendicular to the ab plane": 1.75, "along b": 1.76}, "birefringence_at_long_wavelengths": 0.019, "birefringence_at_589_nm": 0.021, "abbe_number": 41, "onset_of_direct_absorption_at_1_per_μm_eV": 3.99, "onset_above_band_gap_eV": 0.34, "onset_of_direct_absorption_at_10_per_μm_eV": 7.55, "direct_absorption_at_589_nm_per_μm": 0, "efficiency_of_an_ideal_solar_cell_0.5_μm_thick_by_direct_absorption_percent": 0.2}, "structure": {"cell": {"a": 7.584, "b": 7.328, "c": 13.067, "beta": 99.01}, "sites": [["Eu", "2e", 0, 0.1363, 0.25], ["Al", "4g", 0.186, 0.2706, 0.9356], ["Br", "4g", 0.1091, 0.1887, 0.6111], ["Br", "4g", 0.2458, 0.4479, 0.3697], ["Br", "4g", 0.266, 0.2969, 0.1133], ["Br", "4g", 0.3509, 0.0452, 0.8698]], "relaxed_in": "r²SCAN+rVV10", "starting_structure": "a guess, made by putting other elements into another crystal's structure, and relaxing or resizing it with learned potentials"}, "ground_state": {"method": "r²SCAN+rVV10", "program": "dft", "energy_above_hull_meV_per_atom": 0, "magnetic_order": "ferromagnetic", "kind_of_order_is_decided_in_this_method": false}, "notes_on_the_results": {"notes": ["Every transition is moved up by 2.04 eV, which makes the least direct gap 3.66 eV, as in HSE06. That is also its band gap, to within 0.02 eV.", "The transition across r²SCAN+rVV10's least direct gap, at Γ, is weak: its Kane energy 2|p|²/m is 0.07 eV, as a mean over polarisations. That is summed over the 14 transitions within about 0.03 eV of the lowest. No transition at that point up to 3.0 eV higher has a mean Kane energy of 1 eV.", "Direct absorption that is under 1 per μm, but can still matter in a thick piece, begins at the least direct gap of 3.66 eV.", "Some polarisation reaches 1 per μm at 3.92 eV, and at 4.17 eV all of them do, a spread of 0.26 eV. The first polarisation lies nearly perpendicular to the ab plane and the last at 4° from a, 83° apart.", "Up to 11 eV, the mean ε₂, smoothed by 0.1 eV, has peaks of 0.32 at 4.4 eV and 5.4 at 10.2 eV.", "The shift exceeds the gap that it corrects, so the strength of the absorption near the edge is uncertain. Where that absorption is strong, the index is uncertain too, even at long wavelengths. In a magnet one shift for all transitions is crude, and those within an ion's own shell, which colour many such crystals, are missing. Local fields would lower the index and the absorption most for light polarised perpendicular to its layers. In our tests on four layered semiconductors, that index less the one within the layers was 0.2 to 0.6 too high, so a large birefringence may be half the real one, and a small one many times too small or of the wrong sign. r²SCAN+rVV10 misplaces the f levels of Eu, so the transitions from or to them are unreliable.", "The remaining notes are on the crystal's structure and ground state.", "The magnetic order is undecided, since the lowest states are too close to rank with confidence.", "The gap depends on the order: in r²SCAN+rVV10 and on the same k-points, another state, with opposed spins and no net moment, has a gap that is 0.07 eV wider."]}, "run_times": {"this_property": ["HSE06 single point with band energies (22 atoms, 12 k-points, bands at 6 k-points, spin-polarised): 68 s on 32 vCPUs (Intel Xeon).", "r²SCAN+rVV10 single point with independent-particle optics (22 atoms, 60 k-points, 30-point k-mesh for the optics, 234 bands, k·p interpolation between the k-points, spin-polarised): 47 s on 16 vCPUs (AMD EPYC).", "r²SCAN+rVV10 single point with independent-particle optics (22 atoms, 60 k-points, 1 k-point for the optics, 67 empty bands, spin-polarised): 4.0 min on 16 vCPUs (Intel Xeon).", "Together these used 1.9 vCPU-hours."]}}